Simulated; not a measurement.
{"formula": "In2P2O7", "space_group": "P2_1/c", "property": "orbital make-up of the electronic states", "method": {"name": "r²SCAN, with Löwdin's projections of the states", "program": "our DFT code", "known_error": "In our tests on 61 crystals, our DFT code and VASP agreed within 0.05 eV on a centre and 1 point on a share nine times in ten, but another choice of orbitals often changes a share by 10 to 60% of itself, and typically moves a centre by 0.1 eV, or by 0.3 for an early metal's d and 0.7 for a metal's p."}, "notes": ["Our DFT code projects the states on free atoms' orbitals, made orthogonal by Löwdin's method, and our own script averages over energy, so counts and shares are approximate.", "A shell's centre is the mean energy of the middle 80% of its filled states, over all its element's atoms, and its marks are the means around their 10% and 90% points. Its count includes its share of the bonds, so a formally empty shell has one too.", "What a shell has below the lowest energy that is counted, as in the 2s bands of N, O and F, is left out, so its count can be short.", "Energies are from the valence-band top, and states are counted down to −12 eV, or −17 for In 5s. A shell may have gaps between its marks, so its centre is a mean and needn't be a level. Weight in a distant band can pull a mark far out, and the centre too.", "The shares of the highest filled and the lowest empty state are means over any states that are degenerate with them. Those within 0.3 eV can differ, since a flatter band nearby can outweigh that state.", "The rest of the states lies in shells that aren't named, such as most elements' outer s, or in no orbital, as between the atoms.", "These states are calculated without spin–orbit coupling, which would split In 5p.", "The remaining notes are on the crystal's structure and ground state.", "The gap in r²SCAN is typically 20 to 30% too narrow, by our tests."], "structure": {"cell": {"a": 7.539, "b": 10.484, "c": 8.503, "beta": 106.08}, "sites": [["In", "4e", 0.1678, 0.1802, 0.0634], ["In", "4e", 0.2385, 0.5996, 0.2594], ["P", "4e", 0.1324, 0.5973, 0.8265], ["P", "4e", 0.4378, 0.6372, 0.6902], ["O", "4e", 0.0113, 0.0055, 0.221], ["O", "4e", 0.0743, 0.729, 0.7517], ["O", "4e", 0.1357, 0.5911, 0.0028], ["O", "4e", 0.3144, 0.6069, 0.5213], ["O", "4e", 0.3387, 0.5704, 0.8158], ["O", "4e", 0.3711, 0.0788, 0.77], ["O", "4e", 0.4553, 0.7211, 0.2322]], "relaxed_in": "r²SCAN", "starting_structure": "a measured one from the Crystallography Open Database"}, "values": {"filled_shells": {"In 5s": {"electrons_per_atom": 1.2, "centre_eV": -2.06, "lower_mark_eV": -7.7, "upper_mark_eV": -0.1}, "In 5p": {"electrons_per_atom": 0.6, "centre_eV": -4.86, "lower_mark_eV": -7.7, "upper_mark_eV": -1.9}, "P 3p": {"electrons_per_atom": 1.1, "centre_eV": -6.09, "lower_mark_eV": -9.3, "upper_mark_eV": -3.4}, "O 2p": {"electrons_per_atom": 5.0, "centre_eV": -3.68, "lower_mark_eV": -7.4, "upper_mark_eV": -1.5}}, "shares_within_0.3_eV_of_the_valence_band_top_percent": {"In 5s": 66, "O 2p": 29, "In 5p": 2, "the rest": 3}, "shares_within_0.3_eV_of_the_conduction_band_bottom_percent": {"In 5p": 53, "In 5s": 18, "O 2p": 7, "P 3p": 2, "the rest": 20}, "shares_of_the_highest_filled_state_percent": {"In 5s": 69, "O 2p": 27, "In 5p": 2, "the rest": 2}, "shares_of_the_lowest_empty_state_percent": {"In 5p": 52, "In 5s": 18, "O 2p": 7, "P 3p": 1, "the rest": 22}}, "ground_state": {"method": "r²SCAN", "program": "our DFT code", "energy_above_hull_meV_per_atom": 40, "magnetic_order": "none"}, "run_times": {"this_property": ["Our DFT code, r²SCAN single point with density of states (44 atoms, 36 k-points, 336-point k-mesh for the density of states): 2.1 min on 16 vCPUs (AMD EPYC)."]}}